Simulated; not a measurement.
{"title": "Zn in place of In, by its depth in InAs(001)-β2(2×4)", "sort": "surface segregation", "process": "epitaxy on InAs from the vapour, or its doping, pretreatment or contamination", "equation": "Zn (deep) + In (shallow) → Zn (shallow) + In (deep)", "surface": "InAs(001)-β2(2×4): two As dimers on top and one in a trench. It is clean.", "series": [{"series": "surface segregation, as the crystal changes (dopant: Zn; its sublattice: cation sites; face: (001)-β2(2×4); cover: none)", "what_changes": "the crystal", "here": "InAs"}, {"series": "surface segregation, as the face changes (dopant: Zn; its sublattice: cation sites; crystal: InAs; cover: none)", "what_changes": "the face", "here": "(001)-β2(2×4)"}, {"series": "surface segregation, as the dopant changes (its sublattice: cation sites; crystal: InAs; face: (001)-β2(2×4); cover: none)", "what_changes": "the dopant", "here": "Zn"}], "method": {"slab": "The slab has 11 atomic layers, and was built at the bulk's r²SCAN+rVV10 lattice constants. Its lowest two layers are held, as is the underside's ending of H on three dangling bonds in four. The top's reconstruction and cover were chosen, and weren't tested against others. The dopant was relaxed from the lattice's sites. No other form, such as an interstitial, was searched for. For this record DFT relaxed all but the 56 held atoms of the slab's 188 (In₇₅ZnAs₈₈H₂₄), in a periodic cell of 17.20 by 17.20 Å at 90° (2.96 nm²) that is 30 Å high.", "dft": "Plane-wave PAW DFT in our DFT code, with a cutoff of 510 eV (around which the plane waves fade out), the single k-point (0.25, 0.25), Gaussian smearing of 0.02 eV and a dipole correction. Structures were converged on r²SCAN+rVV10's own forces, to 0.03 eV/Å unless a doubt says otherwise, by our optimiser, in which a learned potential only chooses the next point. Each energy is then a single point with a search for lower electronic states, magnetic ones included. The values in HSE06-D3(BJ), rev-vdW-DF2 and RPBE are such single points on r²SCAN+rVV10's structures, and not those methods' own minima or saddles. RPBE has no dispersion term, so can put a state that dispersion binds, as it does a large adsorbed molecule, far too high.", "search": "Each slab was relaxed by DFT from the built lattice, with no search for rebuilt forms, so a lower form may exist.", "warnings": "The optimiser's points go through the program's interface for dynamics, which can warn of a trajectory's energy whenever the search jumps to an unrelated structure. A real change of electronic state at a given structure shows against its single point, and is then listed as a doubt."}, "known_errors": ["This sort of step missed our check against measurements. Against 6 measured segregation enthalpies on Si(001) and Ge(001), r²SCAN+rVV10 was off by 0.29 eV on average (53% of their mean size), and too low in 4. On the same structures the error was 0.30 eV (53%) in HSE06-D3(BJ), 0.26 eV (47%) in rev-vdW-DF2, 0.28 eV (51%) in RPBE. Of 9 differences over 0.3 eV between those cases, r²SCAN+rVV10 had the right sign in 8, and was off by 0.39 eV (72%) on average. The references are all one laboratory's, from growth that may not have reached equilibrium, and no compound was checked.", "On our structures, mostly of non-metals, VASP's single points repeated 133 of r²SCAN+rVV10's barriers to 0.008 eV on average (1% of their mean size), and 159 reaction energies to 0.012 eV (1%). A finer k-mesh moved such values by under 0.01 eV on average (under 1%), and by 0.17 eV at most.", "Segregation energies can depend more on the k-mesh than that average, where the dopant gives a carrier. A dopant can also give its carrier to the surface's own states, and its energy then needn't have levelled off by the deep reference's layer.", "Energies are electronic ones, extrapolated to no smearing, with no zero-point, thermal or entropy terms and no spin–orbit coupling. They hold for this slab and coverage, and the slab's size wasn't varied for this case."], "doubts": ["Some of these results are doubtful; see the notes after them."], "values": [{"quantity": "segregation energy to the second atomic layer (a fourfold site)", "definition": "The neutral slab's energy with the Zn atom there, less that with it in the sixth atomic layer, so it's negative where the shallower site is favoured. There is one Zn atom to 296 Å² of the face, so neither state is the dilute bulk's. Where a layer has several such sites, the lowest counts. A state whose carrier was spread out was also relaxed from the structure and moments of one in which it's trapped.", "eV": {"r²SCAN+rVV10": 0.21, "HSE06-D3(BJ)": 0.04, "rev-vdW-DF2": 0.31, "RPBE": 0.27}, "agreement": "The slab's 3 methods with dispersion agree on the sign, and span 0.27 eV, or 129% of r²SCAN+rVV10's value. RPBE, without dispersion, has the same sign as r²SCAN+rVV10."}, {"quantity": "segregation energy to the second atomic layer (a threefold site)", "definition": "As for the value before, at this site.", "eV": {"r²SCAN+rVV10": -0.18, "HSE06-D3(BJ)": -0.37, "rev-vdW-DF2": 0.0, "RPBE": -0.08}, "agreement": "The slab's 3 methods with dispersion span 0.37 eV, or 206% of r²SCAN+rVV10's value. RPBE, without dispersion, has the same sign as r²SCAN+rVV10."}, {"quantity": "segregation energy to the fourth atomic layer", "definition": "As for the value before, at this site.", "eV": {"r²SCAN+rVV10": -0.11, "HSE06-D3(BJ)": -0.27, "rev-vdW-DF2": 0.06, "RPBE": -0.02}, "agreement": "The slab's 3 methods with dispersion disagree on the sign, and span 0.33 eV, or 300% of r²SCAN+rVV10's value."}], "notes": ["HSE06-D3(BJ)'s values are less sure, since the program warned of the state “Zn in the sixth atomic layer” (gap may close)."], "states": {"about": "All of these are r²SCAN+rVV10's, unless a key names another method. An atom's number is its place in the cell, and a bonded neighbour is any atom within about 1.3 times the sum of the covalent radii, which at a saddle can be a mere contact. Bader's charges are left out where their basins were doubtful, and on a slab with covalent bonds between like atoms, where their signs can mislead. Löwdin's are on another scale, and are too positive by the electrons that their orbitals miss, as their mean shows. Atoms' moments are Hirshfeld's. A slab's gap and edges are those of the whole thin slab at its k-points, surface states and underside included, so they aren't the material's own. Those points omit Γ, so they can overstate even the slab's gap, and serve only to compare states. The dipole is the whole cell's, and is positive where its positive end is on top.", "each": [{"state": "Zn in the second atomic layer (a fourfold site)", "formula": "In₇₅ZnAs₈₈H₂₄", "forms_relaxed_by_dft": 1, "bonded_neighbours_Å": {"Zn13": "As30 2.47, As3 2.48, As26 2.54, As4 2.61"}, "loewdin_charges_e": {"Zn13": 1.21, "mean of all atoms": 0.02}, "moments_muB": {"cell": 1.0, "As4": 0.49, "As30": 0.13}, "gap_eV": {"r²SCAN+rVV10": 0.44, "HSE06-D3(BJ)": 0.79}, "band_edges_from_the_vacuum_eV": {"r²SCAN+rVV10": {"highest_filled": -5.27, "lowest_empty": -4.83}, "HSE06-D3(BJ)": {"highest_filled": -5.44, "lowest_empty": -4.65}}, "dipole_e_Å": -0.58, "positions_Å": "As3 4.48 7.30 22.23; As4 8.34 7.45 21.90; Zn13 6.23 6.66 20.58; As26 6.51 4.39 19.49; As30 6.59 8.50 18.98"}, {"state": "Zn in the second atomic layer (a threefold site)", "formula": "In₇₅ZnAs₈₈H₂₄", "forms_relaxed_by_dft": 2, "bonded_neighbours_Å": {"Zn14": "As31 2.41, As27 2.42, As4 2.44"}, "loewdin_charges_e": {"Zn14": 1.17, "mean of all atoms": 0.02}, "moments_muB": {"cell": 1.0, "As4": 0.55}, "gap_eV": {"r²SCAN+rVV10": 0.4, "HSE06-D3(BJ)": 0.76}, "band_edges_from_the_vacuum_eV": {"r²SCAN+rVV10": {"highest_filled": -5.24, "lowest_empty": -4.84}, "HSE06-D3(BJ)": {"highest_filled": -5.4, "lowest_empty": -4.64}}, "dipole_e_Å": -0.53, "positions_Å": "As4 8.73 7.39 21.78; Zn14 10.40 6.56 20.20; As27 10.86 4.35 19.33; As31 10.98 8.52 18.94"}, {"state": "Zn in the fourth atomic layer", "formula": "In₇₅ZnAs₈₈H₂₄", "forms_relaxed_by_dft": 4, "bonded_neighbours_Å": {"Zn48": "As64 2.44, As31 2.46, As60 2.46, As32 2.53"}, "loewdin_charges_e": {"Zn48": 1.24, "mean of all atoms": 0.02}, "moments_muB": {"cell": 1.0, "As32": 0.54}, "gap_eV": {"r²SCAN+rVV10": 0.59, "HSE06-D3(BJ)": 0.97}, "band_edges_from_the_vacuum_eV": {"r²SCAN+rVV10": {"highest_filled": -5.26, "lowest_empty": -4.67}, "HSE06-D3(BJ)": {"highest_filled": -5.44, "lowest_empty": -4.47}}, "dipole_e_Å": -0.58, "positions_Å": "As31 11.01 8.61 18.87; As32 14.96 9.56 18.84; Zn48 13.02 8.70 17.47; As60 13.06 6.50 16.36; As64 12.94 10.69 16.07"}, {"state": "Zn in the sixth atomic layer", "formula": "In₇₅ZnAs₈₈H₂₄", "forms_relaxed_by_dft": 7, "bonded_neighbours_Å": {"Zn78": "As62 2.46, As63 2.46, As98 2.47, As94 2.47"}, "loewdin_charges_e": {"Zn78": 1.25, "mean of all atoms": 0.02}, "moments_muB": {"cell": 1.0}, "gap_eV": {"r²SCAN+rVV10": 0.02, "HSE06-D3(BJ)": 0.05}, "dipole_e_Å": -0.98, "positions_Å": "As62 4.51 10.82 15.96; As63 8.53 10.83 15.96; Zn78 6.52 10.79 14.55; As94 6.55 8.73 13.19; As98 6.51 12.77 13.07"}]}, "notes_on_the_results": {"doubts": ["In the deep reference the dopant's carrier is spread out, while with the dopant in some shallower sites it's trapped on one other atom. Those values include that trapping, which a hybrid tends to favour.", "In at least one state a carrier lies partly on the slab's held underside, so the energies may differ from a thick crystal's."]}, "run_times": ["r²SCAN+rVV10 relaxation in our DFT code, with the learned potential PET-MAD choosing the steps, 19 runs (188 atoms): 1,314 to 4,245 s each on 32 vCPUs (AMD EPYC, Intel Xeon).", "r²SCAN+rVV10 single point in our DFT code, with a search for lower electronic states, 27 runs (188 atoms): 312 to 964 s each on 32 vCPUs (AMD EPYC, Intel Xeon).", "a run of our DFT code that needed more memory, 8 runs (188 atoms): 827 to 4,474 s each on 32 vCPUs (AMD EPYC, Intel Xeon).", "r²SCAN+rVV10 relaxation in our DFT code, with the learned potential PET-MAD choosing the steps, 8 runs (188 atoms): 1,401 to 8,608 s each on 60 vCPUs (AMD EPYC, Intel Xeon).", "rev-vdW-DF2 single point in our DFT code, with a search for lower electronic states, 4 runs (188 atoms): 358 to 1,275 s each on 32 vCPUs (Intel Xeon).", "RPBE single point in our DFT code, with a search for lower electronic states, 4 runs (188 atoms): 274 to 902 s each on 32 vCPUs (AMD EPYC, Intel Xeon).", "HSE06-D3(BJ) single point in our DFT code, with a search for lower electronic states, 4 runs (188 atoms): 70 to 223 s each on one H100."]}